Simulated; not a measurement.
{"molecule": "BMe", "what": "The cross section and rate for the ionisation of methylboron by electrons, with its polarisability, in the gas", "formula": "CH3B", "ligands": {"Me": "methyl"}, "about": "Each species is calculated as one molecule in vacuum, in its lowest form found. Molecules are chosen to fill series, and some have never been made.", "series": ["The ions of MMe, in the gas", "The ions of BX, in the gas", "The ions of BHₙMe, in the gas", "The ions of BMeₙ, in the gas", "The ions of BMeFₙ, in the gas", "The ions of BMeClₙ, in the gas", "The ions of BMeBrₙ, in the gas", "The ions of BMeIₙ, in the gas", "The ions of BMe(NH2)ₙ, in the gas", "The ions of BMe(NMe2)ₙ, in the gas", "The ions of BMe(OH)ₙ, in the gas", "The ions of BMe(OMe)ₙ, in the gas"], "method": {"structure": "The lowest form found of the neutral, a singlet, from starts that the learned potential OrbMol-v2 proposed. It was relaxed in ωB97X-D3(BJ), in PySCF.", "cross_section": "The binary-encounter-Bethe (BEB) model of Kim and Rudd (Phys. Rev. A 50, 3954), a formula with no fitted constant, on the binding and kinetic energies of Hartree–Fock orbitals from PySCF 2.15.1. Those are in def2-TZVP. The level with the largest share (100%) of the orbital that ωB97X-D3(BJ)'s ion lacks is moved to ωB97M-V's vertical ionisation energy, as is any that lies above that, and the others keep Hartree–Fock's energies, which are often too deep. The rates depend strongly on those levels, so they're rougher than the peak. It's the total over all the ions that a collision gives, but leaves out excitation followed by autoionisation. Orbitals of like energies are listed together.", "on_G₀W₀'s_levels": "The same sum, on ωB97X-D3(BJ)'s orbitals in that basis, with their binding energies from PySCF's G₀W₀ (density-fitted, by analytic continuation), and with no level moved. Each estimates a band of the photoelectron spectrum, without spin–orbit coupling, though beyond about 20 eV a real band often breaks up into satellites. Levels that DFT puts deeper than 40 eV only keep DFT's energies, and are marked so. A level's make-up is Löwdin's, in the free atoms' orbitals.", "dipole_and_polarisability": "ωB97M-V without its VV10 term, in PySCF, with all electrons in x2c-TZVPPall and diffuse functions. The polarisability is the electronic part alone, from the dipole in small static fields."}, "checks_against_measurements": ["On 13 measured peak cross sections of main-group molecules (etchants, CO2 and halides of Si, Ga, Ge and Sn), BEB on Hartree–Fock's levels is off by a mean of 1.54 Å² (20.6%), and it misses the limits that were set beforehand (20% in values, 50% in their differences, and 85% of those with the right sign). Its mean signed error is -9.8%, and its largest is 3.71 Å². Its differences between related molecules are 38% off, and 10 of the 11 that are clearly not zero have the right sign. On those 13, BEB on G₀W₀'s levels is off by 22.7%, and misses the limits too. On 7 more (alcohols, oxides of nitrogen and C2H2), which are too few to judge, the two are off by 12.5% and 20.6%, or 16.1% and 19.5% with a rough value for SiMe4.", "The rates, and the cross sections away from the peak, aren't checked.", "On 240 measured photoelectron bands up to 20 eV, of 50 small closed-shell molecules with no metal (matched in order), G₀W₀ is off by a mean of 0.24 eV (1.6%) and at most 1.0 eV, which passes the limit of 3% that was set beforehand. On 58 measured first bands of closed shells, many with heavy atoms, G₀W₀ is off by a mean of 0.15 eV (1.3%) and at most 0.5 eV, which passes the limit of 3% that was set beforehand. Radicals' aren't checked.", "On 16 measured polarisabilities (of hydrides, halides, three metallocenes and OsO4), ωB97M-V is off by a mean of 0.31 Å³ (3.6%), which passes the limit of 6% that was set beforehand, as do its trends. It had no case like this one, so this counts as unchecked."], "vertical_ionisation_energy_eV": {"ωB97M-V": 8.85, "PBE0-D3(BJ)": 8.6, "r²SCAN-D4": 8.42, "B2GP-PLYP-D3(BJ)": 8.67, "CCSD(T)": 8.91}, "Hartree–Fock_orbitals_[binding_eV,kinetic_eV,electrons]": [[9.0, 24.1, 2, "moved to the ionisation energy"], [15.9, 25.1, 4], [16.2, 31.9, 2], [26.8, 33.9, 2], [208.3, 297.2, 2], [305.3, 435.8, 2]], "BEB_cross_section_Å²": {"10 eV": 0.242, "12 eV": 0.662, "15 eV": 1.18, "20 eV": 2.32, "30 eV": 3.92, "50 eV": 5.1, "70 eV": 5.24, "100 eV": 4.97, "200 eV": 3.8, "500 eV": 2.17, "1000 eV": 1.3}, "its_peak": {"eV": 66, "Å²": 5.25}, "BEB_rate_coefficient_for_Maxwellian_electrons_m³_per_s": {"kT = 2 eV": {"value": 3e-16, "with_the_methods'_highest_and_lowest_ionisation_energies": [2.9e-16, 4e-16]}, "kT = 3 eV": {"value": 1.8e-15, "with_the_methods'_highest_and_lowest_ionisation_energies": [1.8e-15, 2.2e-15]}, "kT = 5 eV": {"value": 9.4e-15, "with_the_methods'_highest_and_lowest_ionisation_energies": [9.2e-15, 1.1e-14]}, "kT = 10 eV": {"value": 4.2e-14, "with_the_methods'_highest_and_lowest_ionisation_energies": [4.1e-14, 4.5e-14]}}, "on_G₀W₀'s_levels": {"G₀W₀_levels_[binding_eV,kinetic_eV,electrons,make-up]": [[8.9, 25.5, 2, "43% B 2s, 41% B 2p"], [15.4, 25.6, 4, "58% C 2p, 35% H 1s"], [15.5, 32.6, 2, "58% C 2p, 28% B 2s"], [23.9, 34.6, 2, "51% C 2s, 32% H 1s"], [187.9, 296.5, 2, "100% B 1s", "DFT's"], [279.5, 435.3, 2, "99% C 1s", "DFT's"]], "BEB_cross_section_Å²": {"10 eV": 0.223, "12 eV": 0.627, "15 eV": 1.13, "20 eV": 2.38, "30 eV": 4.07, "50 eV": 5.29, "70 eV": 5.44, "100 eV": 5.16, "200 eV": 3.94, "500 eV": 2.25, "1000 eV": 1.35}, "its_peak": {"eV": 66, "Å²": 5.44}, "BEB_rate_coefficient_for_Maxwellian_electrons_m³_per_s": {"kT = 2 eV": 2.8e-16, "kT = 3 eV": 1.8e-15, "kT = 5 eV": 9.5e-15, "kT = 10 eV": 4.3e-14}, "agreement": "Its first level, at 8.89 eV, is within 1% of ωB97M-V's vertical ionisation energy. Its peak is 4% above that on Hartree–Fock's levels, and its rate at kT = 3 eV is 2% below theirs."}, "in_ωB97M-V": {"dipole_moment_D": 2.78, "mean_polarisability_Å³": 5.38}, "atoms_in_ωB97X-D3(BJ)_Å": "B 0.000 0.000 0.000; C -0.442 0.897 -1.169; H -1.424 1.336 -0.953; H -0.509 0.305 -2.091; H 0.286 1.705 -1.316", "run_times": ["ωB97X-D3(BJ) relaxations of a neutral species, with its vibrations, and its single points in four functionals and with spin–orbit coupling, and its ions at that structure, its Hartree–Fock orbitals and its dipole in small fields, in PySCF (5 atoms): 78 s on 4 vCPUs (AMD EPYC).", "ωB97X-D3(BJ) single points of a neutral and its cation, with the neutral's Hartree–Fock orbitals and G0W0 levels, in PySCF (5 atoms): 8 s on 4 vCPUs (AMD EPYC)."]}